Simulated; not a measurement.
{"formula": "Tl2CdBr8", "space_group": "C2/m", "property": "refractive index and optical absorption", "method": {"name": "r²SCAN+rVV10 by independent particles, moved to HSE06's gap, without excitons, local fields, phonons or spin–orbit coupling", "program": "dft", "known_error": "In our tests on 54 crystals with direct gaps over 1.2 eV, it missed the refractive index measured below the gap by 3% on average, while Abbe numbers were about a quarter too high, and absorption near the edge was often only half the measured."}, "notes": ["Local fields would lower the index and the absorption most for light polarised perpendicular to its chains. If p, d or f levels of Tl form a band edge, spin–orbit coupling mixes them, which can brighten a weak or forbidden transition, though not one that parity forbids, and can shrink the spread between polarisations.", "The onsets share the error of HSE06's gap. In our tests on 31 oxides and halides of Zn, Cd, Ga, In, Ge, Sn or Sb, HSE06's gap was nearly always narrower than the measured one, by 0.55 eV on average.", "The remaining notes are on the crystal's structure and ground state.", "The gap of a halide in r²SCAN+rVV10 is typically 25 to 35% too narrow, by our tests."], "caution": "Some of these results are doubtful; see the notes after them.", "values": {"refractive_index_at_long_wavelengths": 2.08, "electronic_permittivity": 4.34, "refractive_index_at_589_nm": 2.25, "refractive_index_at_589_nm_by_polarisation": {"along b": 2.17, "perpendicular to the ab plane": 2.25, "along a": 2.33}, "birefringence_at_long_wavelengths": 0.151, "birefringence_at_589_nm": 0.157, "abbe_number": null, "onset_of_direct_absorption_at_1_per_μm_eV": 2.36, "onset_above_band_gap_eV": 0.08, "onset_of_direct_absorption_at_10_per_μm_eV": 3.13, "direct_absorption_at_589_nm_per_μm": 0, "efficiency_of_an_ideal_solar_cell_0.5_μm_thick_by_direct_absorption_percent": 14.9}, "structure": {"cell": {"a": 14.111, "b": 7.842, "c": 6.628, "beta": 86.38}, "sites": [["Tl", "4i", 0.1792, 0, 0.3896], ["Cd", "2a", 0, 0, 0], ["Br", "4i", 0.1792, 0, 0.784], ["Br", "4i", 0.3528, 0, 0.2667], ["Br", "8j", 0.0751, 0.2454, 0.2449]], "relaxed_in": "r²SCAN+rVV10", "starting_structure": "a calculated one from the Alexandria database"}, "ground_state": {"method": "r²SCAN+rVV10", "program": "dft", "energy_above_hull_meV_per_atom": 49, "magnetic_order": "none"}, "notes_on_the_results": {"notes": ["Every transition is moved up by 0.73 eV, which makes the least direct gap 2.28 eV, as in HSE06. That is also its band gap.", "The transition across r²SCAN+rVV10's least direct gap, at Γ, is weak: its Kane energy 2|p|²/m is 0.68 eV, as a mean over polarisations. The first transition at that point whose mean Kane energy is 1 eV or more lies 0.37 eV higher.", "Some polarisation reaches 1 per μm at 2.29 eV, and at 2.62 eV all of them do, a spread of 0.33 eV. The first polarisation lies along b and the last at 28° from a, 90° apart.", "Up to 9 eV, the mean ε₂, smoothed by 0.1 eV, has peaks of 3.5 at 4.6 eV and 4.7 at 8.6 eV.", "The mean index rises by 0.1918 from 656 to 486 nm, for an Abbe number of 6.5, which doesn't count, since the crystal absorbs at or near those wavelengths.", "Sunlight (AM1.5G) offers 9.2 mA/cm² above the band gap of 2.28 eV, of which a film 500 nm thick on a mirror, with no reflection at its front, absorbs 8.2. With only the radiative loss of a perfect absorber with that gap, a film's efficiency would be 14.9%.", "Spin–orbit coupling, which is left out, narrows the least direct gap by 0.11 eV, and may move the onsets by as much.", "The remaining notes are on the crystal's structure and ground state.", "The crystal's relaxation moved far from the starting structure."]}, "run_times": {"this_property": ["HSE06 single point with band energies (11 atoms, 30 k-points, bands at 5 k-points): 14 s on 16 vCPUs (Intel Xeon).", "r²SCAN+rVV10 single point with independent-particle optics (11 atoms, 48 k-points, 24-point k-mesh for the optics, 115 bands, k·p interpolation between the k-points): 63 s on 4 vCPUs (Intel Xeon).", "r²SCAN+rVV10 single point with independent-particle optics (11 atoms, 48 k-points, 1 k-point for the optics, 23 empty bands): 39 s on 4 vCPUs (Intel Xeon).", "Together these used 11 vCPU-minutes."]}}